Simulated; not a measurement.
{"formula": "AlTa2O6", "space_group": "P4_2/mnm", "property": "surface energy and band edges", "of": {"face": "(1 0 0)", "termination": "O, with 2 O at 0.09 Å beneath it as cut"}, "method": {"name": "r²SCAN on a slab, with HSE06 for the band edges that are marked so", "program": "dft", "known_error": "Magnets with a gap are untested, and on ten faces of other crystals ionisation energies were on average 0.8 eV too low in r²SCAN and 0.4 eV off in HSE06, and up to 1.7 and 1.1 too low."}, "notes": ["The slab was started in the crystal's magnetic order, and no other was tried at the face.", "The cut breaks 9.6 Ta–O (2.00 Å) and 4.8 Al–O (1.87 Å) bonds per nm², for the two new faces together.", "The slab's atoms weren't shaken in DFT, so any distortion that orders the orbitals at the face may have been missed. In our tests with a U on six faces whose ions have a choice of orbitals, shaking lowered two surface energies, by 12 and 23%.", "The slab is bare and stoichiometric. A learned potential (PET-OMat) chose its cut and starting positions, from which r²SCAN relaxed it, with its middle held. A reconstruction may have been missed.", "The values leave out spin–orbit coupling.", "The remaining notes are on the crystal's structure and ground state.", "r²SCAN can choose the wrong magnetic order, or give one to a crystal that really has none."], "caution": "The crystal's structure or ground state is in some doubt; see the notes after the results.", "structure": {"cell": {"a": 4.632, "c": 8.98}, "sites": [["Al", "2a", 0, 0, 0], ["Ta", "4e", 0, 0, 0.3392], ["O", "4f", 0.2859, 0.2859, 0], ["O", "8j", 0.3053, 0.3053, 0.3398]], "relaxed_in": "r²SCAN", "starting_structure": "a calculated one from the Alexandria database", "slab": {"atoms": 90, "thickness_A": 23.2, "surface_cell": {"a": 4.63, "b": 8.98, "gamma": 90.0}}}, "values": {"surface_energy_J_per_m2": 1.23, "ionisation_energy_eV": 4.72, "electron_affinity_eV": 4.0, "ionisation_energy_hse06_eV": 5.13, "electron_affinity_hse06_eV": 3.66, "gap_at_face_eV": 0.72, "tensile_surface_stress_averaged_over_directions_N_per_m": 1.0, "outer_atoms_move_out_from_slab_middle_A": {"O": 0.03}}, "ground_state": {"method": "r²SCAN", "program": "dft", "energy_above_hull_meV_per_atom": 34, "magnetic_order": "antiferromagnetic"}, "notes_on_the_results": {"notes": ["The remaining notes are on the crystal's structure and ground state.", "Where a spin is spread over several atoms, as here, the gap in r²SCAN was typically about half of HSE06's in our tests."]}, "run_times": {"this_property": ["The learned potential PET-OMat, first guess at the structure, which DFT may not use (18 atoms): 8 s on 4 vCPUs (Intel Xeon).", "The learned potential PET-OMat, screening and relaxations of candidate slabs, 4 runs: from 79 s (at most 96 atoms, 1 face) to 4.5 min (at most 96 atoms, 11 faces) on 16 vCPUs, summing to 12 min.", "r²SCAN relaxation in a fixed cell (72 atoms, 12 k-points, spin-polarised, cell with vacuum, 8 steps): 77 s on 16 vCPUs (AMD EPYC).", "r²SCAN single point, 6 runs: from 16 s (18 atoms, 196 k-points) to 2.2 min (72 atoms, 20 k-points, spin-polarised, cell with vacuum) on 4 vCPUs, summing to 4.7 min.", "r²SCAN relaxation in a fixed cell, 8 runs (spin-polarised, cell with vacuum): from 40 s (36 atoms, 25 k-points, 8 steps) to 6.7 min (90 atoms, 15 k-points, 7 steps) on 16 vCPUs, summing to 16 min.", "r²SCAN single point (108 atoms, 20 k-points, spin-polarised, cell with vacuum): 7 s on one H100 GPU.", "r²SCAN single point, 2 runs (cell with vacuum): 25 s (36 atoms, 16 k-points) and 79 s (72 atoms, 6 k-points, spin-polarised) on 4 vCPUs (Intel Xeon).", "r²SCAN single point, 8 runs (cell with vacuum): from 13 s (72 atoms, 9 k-points, spin-polarised) to 2.8 min (90 atoms, 28 k-points, spin-polarised) on 16 vCPUs, summing to 9.3 min.", "r²SCAN single point with band energies, 4 runs (spin-polarised, cell with vacuum): from 85 s (108 atoms, 20 k-points, bands at 16 k-points) to 8.6 min (90 atoms, 28 k-points, bands at 22 k-points) on 16 vCPUs, summing to 16 min.", "r²SCAN single point with band energies, 2 runs (18 atoms, bands at 1 k-point, spin-polarised): 13 s (128 k-points) and 29 s (75 k-points) on 4 vCPUs (AMD EPYC).", "HSE06 single point with band energies (18 atoms, 75 k-points, bands at 4 k-points, spin-polarised): 61 s on 16 vCPUs (Intel Xeon).", "HSE06 single point, 4 runs (cell with vacuum): from 68 s (36 atoms, 16 k-points) to 6.9 min (72 atoms, 9 k-points, spin-polarised) on 16 vCPUs, summing to 17 min.", "Together these used 20 vCPU-hours and 7 s of an H100.", "These runs were for 4 cuts of its faces together."]}}